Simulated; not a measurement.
{"formula": "Mn2GaGe", "space_group": "I4mm", "property": "phonon spectrum", "method": {"name": "harmonic phonons by finite displacements in r²SCAN", "program": "The DFT code for the forces and phonopy 4.13 for the interpolation, with our own scripts for the force constants and sums", "known_error": "In our tests on crystals that r²SCAN makes magnetic metals, the highest optical frequency at Γ, without any longitudinal shift, was typically 4% from the measured one and at worst 19% (12 crystals), but it gave a stable ferromagnet (hcp Co) a large imaginary mode in two programs."}, "notes": ["The force constants are from frozen waves at 13 distinct wavevectors, on a superlattice that is at least 11 Å across.", "The electrons are smeared by 0.15 eV, which weakens any anomaly that comes from the Fermi surface.", "The sums over the modes are given whether or not the crystal survives to each temperature, and leave out anharmonicity, thermal expansion, the electrons' part and the spins' part.", "The forces are those of its calculated ferrimagnetic order at 0 K.", "The k-points can move a metal's low modes far: in our tests a denser mesh raised one by half in one metal, and made a large imaginary one real in another.", "An instability that the Fermi surface causes between the calculated wavevectors could be missed, as could a weak one to a uniform strain.", "The Debye temperature is that of a Debye spectrum with the same mean frequency, and can lie far from the usual one, which rests on the sound waves.", "The dispersion's lines are in the reciprocal axes of the conventional cell, and run from Γ up to the wave that doubles the primitive cell. A point with * is interpolated, which is least sure for the lowest branches, and can make a real mode imaginary.", "Wavevectors q are in the reciprocal axes of the conventional cell.", "The remaining notes are on the crystal's structure and ground state.", "r²SCAN can give a metal moments that are too large, or that the real one lacks, and can choose the wrong order.", "r²SCAN's large moments on Mn made several metals' volumes over 5% too large in our tests."], "values": {"has_imaginary_modes": false, "highest_frequency_cm-1": 268, "optical_frequencies_at_gamma_cm-1": [91, 91, 152, 152, 174, 188, 206, 206, 261], "frequencies_at_zone_boundary_cm-1": {"q = (0, 0, 1)": [54, 54, 77, 80, 80, 118, 147, 147, 206, 206, 229, 255], "q = (1/2, 0, 1/2)": [89, 108, 109, 118, 121, 165, 172, 181, 209, 219, 246, 267], "q = (1/2, 1/2, 0)": [119, 122, 130, 133, 140, 167, 182, 226, 227, 237, 251, 252]}, "dispersion_cm-1": {"(ζ, 0, 0)": {"ζ = 0": [0, 0, 0, 91, 91, 152, 152, 174, 188, 206, 206, 261], "ζ = 1/4*": [83, 84, 105, 106, 111, 134, 151, 183, 195, 224, 225, 253], "ζ = 1/2": [89, 107, 108, 118, 122, 165, 172, 183, 203, 223, 245, 267], "ζ = 3/4*": [70, 84, 94, 99, 120, 147, 171, 187, 196, 199, 230, 259], "ζ = 1": [54, 54, 77, 80, 80, 118, 147, 147, 206, 206, 229, 255]}, "(ζ, ζ, 0)": {"ζ = 0": [0, 0, 0, 91, 91, 152, 152, 174, 188, 206, 206, 261], "ζ = 1/8*": [53, 65, 91, 101, 108, 131, 163, 173, 204, 210, 210, 256], "ζ = 1/4": [94, 106, 115, 116, 124, 163, 174, 190, 218, 222, 226, 248], "ζ = 3/8*": [117, 118, 123, 124, 136, 168, 194, 216, 221, 227, 244, 250], "ζ = 1/2": [119, 122, 130, 133, 140, 167, 182, 226, 227, 237, 251, 252]}, "(0, 0, ζ)": {"ζ = 0": [0, 0, 0, 91, 91, 152, 152, 174, 188, 206, 206, 261], "ζ = 1/4*": [18, 18, 24, 90, 90, 151, 151, 161, 199, 206, 206, 261], "ζ = 1/2": [34, 34, 47, 87, 87, 144, 149, 149, 206, 206, 213, 260], "ζ = 3/4*": [48, 48, 67, 83, 83, 127, 148, 148, 206, 206, 224, 257], "ζ = 1": [54, 54, 77, 80, 80, 118, 147, 147, 206, 206, 229, 255]}}, "density_of_states": {"bin_width_cm-1": 20, "percent_of_modes": [0, 0, 1, 2, 9, 17, 13, 4, 11, 8, 12, 11, 9, 2]}, "mean_frequency_cm-1": 165, "mean_frequency_by_element_cm-1": {"Mn": 181, "Ga": 146, "Ge": 151}, "debye_temperature_of_the_mean_frequency_K": 316, "widest_gap_cm-1": 0, "zero_point_energy_meV_per_atom": 30.6, "vibrational_free_energy_meV_per_atom": {"50 K": 30, "100 K": 27, "200 K": 9, "298 K": -21, "600 K": -153, "1000 K": -389}, "vibrational_entropy_J_per_K_mol_atoms": {"50 K": 2.7, "100 K": 10.5, "200 K": 23.9, "298 K": 33.1, "600 K": 50.0, "1000 K": 62.6}, "isochoric_heat_capacity_J_per_K_mol_atoms": {"50 K": 6.7, "100 K": 15.9, "200 K": 22.0, "298 K": 23.5, "600 K": 24.6, "1000 K": 24.8}, "isochoric_specific_heat_at_298_K_J_per_g_K": 0.373, "mean_on_site_force_constant_N_per_m": {"Mn": 115, "Ga": 99, "Ge": 112}, "rms_displacement_along_one_axis_at_298_K_Å": {"Mn": 0.08, "Ga": 0.088, "Ge": 0.086}, "rms_displacement_along_one_axis_at_0_K_Å": {"Mn": 0.044, "Ga": 0.044, "Ge": 0.043}, "rms_displacement_by_axis_at_298_K_Å": {"Mn": {"c": 0.083, "perpendicular to c": 0.079}, "Ga": {"c": 0.082, "perpendicular to c": 0.09}, "Ge": {"c": 0.076, "perpendicular to c": 0.09}}}, "structure": {"cell": {"a": 2.894, "c": 14.995}, "sites": [["Mn", "2a", 0, 0, 0], ["Mn", "2a", 0, 0, 0.3879], ["Ga", "2a", 0, 0, 0.6105], ["Ge", "2a", 0, 0, 0.7773]], "relaxed_in": "r²SCAN", "starting_structure": "a calculated one from the Open Quantum Materials Database"}, "ground_state": {"method": "r²SCAN", "program": "dft", "energy_above_hull_meV_per_atom": 88, "magnetic_order": "ferrimagnetic"}, "notes_on_the_results": {"notes": ["The zone's boundary is listed only where a wave doubles the cell. The softest mode there has 41% of its kinetic energy on Mn, 33% on Ge and 27% on Ga, and moves the atoms mostly perpendicular to c.", "The spectrum has no gap wider than 6 cm⁻¹.", "The remaining notes are on the crystal's structure and ground state.", "Its opposed Mn moments are equal, as in an antiferromagnet, and it counts as ferrimagnetic only because no symmetry relates their sites."]}, "run_times": {"this_property": ["r²SCAN single point (4 atoms, 3,136 k-points, spin-polarised): 1.7 min on 4 vCPUs (Intel Xeon).", "r²SCAN single point, 79 runs (spin-polarised): from 80 s (4 atoms, 3,136 k-points) to 14 min (16 atoms, 784 k-points) on 16 vCPUs, summing to 9.0 h.", "phonopy, phonon spectrum and thermal properties from given force constants (4 atoms): 1 s on 4 vCPUs (AMD EPYC).", "phonopy, phonon density of states from given force constants (4 atoms): 1 s on 4 vCPUs (AMD EPYC).", "phonopy, phonon dispersion from given force constants (4 atoms): 1 s on 4 vCPUs (AMD EPYC).", "Together these used 145 vCPU-hours."]}}